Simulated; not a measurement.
{"formula": "CoSn4", "space_group": "P4/mmm", "property": "Mössbauer parameters", "of": {"nucleus": "119Sn"}, "method": {"name": "r²SCAN", "program": "dft", "known_error": "In our tests its isomer shifts missed 27 measured ones by 0.12 mm/s on average, and its splittings were typically a quarter off, and too large for tin(II)."}, "notes": ["The parameters are for atoms at rest. Velocities are for the γ ray of 23.87 keV. The splitting has the sign of eQVzz, for the excited level's tabulated quadrupole moment Q of −132 mb (Stone, IAEA, INDC(NDS)-0833, 2021).", "The hyperfine field rests on the calculated magnetic order, leaves out its orbital and dipolar parts, and isn't given as a value. At Sb in Pd₂MnSb it was 15% too large (Phys. Rev. C 13, OSTI 7362589).", "The isomer shift is against CaSnO₃ or SnO₂, from the density at the nucleus by a straight line that is fitted to the measured shifts of 27 sites. How well it ranks similar crystals hasn't been tested.", "Spin–orbit coupling is left out, which can move the gradients at and beside Sn. In our tests it moved some heavy elements' by next to nothing, and Bi's in Bi₂Se₃ by over half.", "The gradients are those of the magnetic state, whose order, uneven filling of the orbitals or slight distortion can give a site a gradient or an asymmetry that the structure's symmetry forbids.", "The remaining notes are on the crystal's structure and ground state.", "r²SCAN puts the magnetic metals Cr, Fe and Co too low in energy beside many of their compounds, so one that has been made can seem unstable, most of all where that element is among its competing phases. r²SCAN puts grey tin, the reference for Sn, about 0.1 eV per atom too far below white tin, the metal (against the real difference in Mehl et al., arXiv:2010.07168). So a metal's formation energy can be about 0.1 eV too high for each Sn atom, as our fit to measured intermetallics also finds, with a wide scatter. That changes its energy above the hull only where elemental Sn is a competing phase.", "r²SCAN can give a metal moments that are too large, or that the real one lacks, and can choose the wrong order."], "caution": "The crystal's structure or ground state is in some doubt; see the notes after the results.", "values": {"sites": {"Sn": {"isomer_shift_mm_per_s": 2.13, "quadrupole_splitting_mm_per_s": -1.03, "Vzz_1e21_V_per_m2": 11.7, "asymmetry": 0.63, "Vzz_axis": "at right angles to c", "contact_hyperfine_field_T": null}}}, "structure": {"cell": {"a": 4.381, "c": 6.04}, "sites": [["Co", "1a", 0, 0, 0], ["Sn", "4i", 0, 0.5, 0.2557]], "relaxed_in": "r²SCAN", "starting_structure": "a calculated one from the Alexandria database"}, "ground_state": {"method": "r²SCAN", "program": "dft", "energy_above_hull_meV_per_atom": 90, "magnetic_order": "antiferromagnetic"}, "notes_on_the_results": {"notes": ["At Sn the calculation gives a contact hyperfine field of zero.", "By Löwdin's projections, Sn's valence shell holds 1.46 s and 2.59 p electrons, of which the p orbital along the axis of Vzz holds 0.80 electrons, and the two across it 0.89 each on average. These counts move charge from anions to cations, so they compare only between sites with like neighbours, and to about 0.03 electron. In our tests an imbalance of under 0.2 electron followed the gradient poorly. In a few test crystals an s electron was worth about +3.6 mm/s of shift, and a p electron −0.4.", "The remaining notes are on the crystal's structure and ground state.", "The crystal's relaxation moved far from the starting structure.", "The crystal's relaxation began in space group P4/nbm with 10 atoms in the primitive cell, and ended within 0.03 Å of the higher symmetry of space group P4/mmm."]}, "run_times": {"this_property": ["r²SCAN single point with electric field gradients, 2 runs (20 atoms, spin-polarised): 34 s (192 k-points) and 65 s (432 k-points) on 16 vCPUs (AMD EPYC).", "r²SCAN single point (20 atoms, 196 k-points, spin-polarised): 51 s on 16 vCPUs (AMD EPYC).", "Together these used 40 vCPU-minutes."]}}